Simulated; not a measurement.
{"material": "amorphous In₀.₆Hf₀.₄O₁.₇ on GaN", "family": "amorphous insulators on GaN and silicon carbide", "design": {"channel": "GaN", "host": "In", "guest": "Hf", "share": 0.4, "nitrogen": 0}, "what": "one cell of amorphous In₀.₆Hf₀.₄O₁.₇", "formula": "Hf16In24O68", "method": "Quenched from the melt with the learned potential PET-MAD, which also gave the vibrations, and relaxed with its cell in r²SCAN (our DFT code). The gap with vibrations is from one snapshot, so its difference from the gap at rest is noisy. A gap is at Γ. It passes over one filled level for every 20 anions, and up to as many empty ones that are spread over fewer than ten atoms. The optical permittivity is from r²SCAN in VASP.", "check_against_measurements": {"summary": "Barriers for holes were compared with 18 photoemission values from three groups, mostly of simple oxides on GaN. A change of insulator within one group's values was 0.63 eV off, against 1.03 eV for predicting no change, but among the metal oxides alone it was hardly better than predicting no change. Barriers for electrons failed the same check (1.6 eV off, no better than no change), and oxynitrides, the interface's own dipole and the other properties are unchecked.", "properties": {"barrier for holes": {"bar": "missed, with an error in a change of 0.63 eV, where 0.5 was allowed and predicting no change gives 1.03", "least_change_taken_as_resolved": "0.65 eV"}}, "failed": {"barrier for electrons": "an error in a change of 1.63 eV, against a bar of 0.50 and 1.60 for predicting no change"}}, "known_limit": "Against 12 measured cases on GaN and SiC, ten of this method's conduction edges were within about 0.8 eV, as often high as low. MgO's was about 3 eV too low, and that of an oxide of Al and Ti 1.5 eV too high. So a change in the barrier for electrons between insulators was no better than predicting none.", "caveats": ["By our own rule, a cell is partly crystallised if its cations' strongest Bragg peak is over half a perfect crystal's. Glassy ones have 0.15 to 0.4 of it, and some lie between.", "The hybrid's gaps of these glasses can miss those of real films by about 2 eV either way. Silica's is 9.9 eV against a measured 8.9 (Afanas'ev and Stesmans, 2000), and MgO's barriers on GaN are 2.3 eV for holes and 0.1 for electrons, against a measured 1.2 and 2.8 (Supardan and colleagues, 2019)."], "quench_ps": 13.8, "partly_crystallised": false, "density_g_cm3": 7.858, "optical_permittivity_zz": 4.36, "gap_ev": {"r2scan": 2.227, "hse06": 3.22, "dielectric_dependent_pbe0": 3.766, "dielectric_dependent_pbe0_with_vibrations": 3.486}, "cations": {"Hf": {"anions_around": 6.438, "median_bond_angstrom": 2.119}, "In": {"anions_around": 5.417, "median_bond_angstrom": 2.151}}, "largest_force_left_ev_angstrom": 0.052, "structure_from_learned_potential": {"lattice_angstrom": [[11.243, 0.0, 0.0], [0.0, 11.243, 0.0], [0.0, 0.0, 11.243]], "sites_fractional": [["In", 0.9258, 0.9595, 0.8862], ["O", 0.7195, 0.3627, 0.6324], ["O", 0.1696, 0.2949, 0.6477], ["In", 0.883, 0.824, 0.4166], ["Hf", 0.6039, 0.3105, 0.9587], ["In", 0.4528, 0.7647, 0.6292], ["O", 0.2657, 0.215, 0.0174], ["In", 0.6476, 0.5381, 0.6795], ["Hf", 0.5036, 0.5558, 0.4335], ["O", 0.2871, 0.6152, 0.4589], ["Hf", 0.8236, 0.4202, 0.4864], ["O", 0.4375, 0.2994, 0.232], ["O", 0.8981, 0.4835, 0.0986], ["Hf", 0.2817, 0.9909, 0.3182], ["Hf", 0.3916, 0.0554, 0.6132], ["Hf", 0.2739, 0.2418, 0.198], ["In", 0.5484, 0.8995, 0.3513], ["O", 0.0112, 0.5935, 0.815], ["In", 0.716, 0.9265, 0.6194], ["O", 0.2068, 0.7283, 0.1238], ["O", 0.7475, 0.1133, 0.6086], ["O", 0.9688, 0.1944, 0.3878], ["O", 0.3491, 0.0768, 0.1786], ["In", 0.8087, 0.1039, 0.4276], ["O", 0.4203, 0.6005, 0.2748], ["O", 0.1083, 0.6076, 0.2995], ["Hf", 0.4458, 0.5658, 0.8708], ["O", 0.3133, 0.0583, 0.8009], ["O", 0.9511, 0.9728, 0.4998], ["O", 0.3041, 0.4683, 0.8231], ["O", 0.7378, 0.6933, 0.0033], ["O", 0.3013, 0.869, 0.6409], ["O", 0.6831, 0.5362, 0.4921], ["O", 0.7627, 0.9553, 0.0019], ["In", 0.1179, 0.906, 0.5603], ["O", 0.9309, 0.8031, 0.2422], ["O", 0.4423, 0.3881, 0.4781], ["O", 0.5165, 0.1574, 0.5131], ["O", 0.4082, 0.2363, 0.6975], ["Hf", 0.4655, 0.47, 0.1582], ["O", 0.7675, 0.2458, 0.0703], ["O", 0.7299, 0.2832, 0.3914], ["O", 0.1993, 0.0811, 0.5739], ["In", 0.9104, 0.6958, 0.6804], ["In", 0.249, 0.8805, 0.8199], ["O", 0.293, 0.7084, 0.8772], ["O", 0.5757, 0.447, 0.828], ["In", 0.7949, 0.8124, 0.1268], ["O", 0.4327, 0.3896, 0.9909], ["Hf", 0.0515, 0.4651, 0.2031], ["O", 0.112, 0.5019, 0.0273], ["O", 0.9526, 0.3053, 0.5959], ["Hf", 0.269, 0.7039, 0.3021], ["O", 0.7988, 0.8697, 0.7781], ["O", 0.2002, 0.8427, 0.3918], ["In", 0.0917, 0.8853, 0.1133], ["O", 0.6365, 0.8934, 0.1878], ["O", 0.1108, 0.3101, 0.8645], ["O", 0.6751, 0.214, 0.8256], ["O", 0.5893, 0.448, 0.301], ["O", 0.5398, 0.7062, 0.7916], ["O", 0.7133, 0.9387, 0.4303], ["Hf", 0.5466, 0.2639, 0.3718], ["O", 0.0815, 0.9351, 0.7573], ["O", 0.9964, 0.8022, 0.9804], ["O", 0.4502, 0.6189, 0.039], ["O", 0.0399, 0.734, 0.5442], ["O", 0.5316, 0.9435, 0.6635], ["In", 0.9553, 0.2498, 0.9755], ["In", 0.1256, 0.665, 0.9484], ["In", 0.9866, 0.1261, 0.215], ["In", 0.3367, 0.4038, 0.6391], ["O", 0.462, 0.5642, 0.6299], ["O", 0.5196, 0.7407, 0.4584], ["Hf", 0.2429, 0.3846, 0.9702], ["In", 0.3789, 0.793, 0.0575], ["O", 0.545, 0.1549, 0.0247], ["Hf", 0.1158, 0.5716, 0.4836], ["O", 0.4032, 0.9813, 0.4472], ["Hf", 0.1101, 0.2391, 0.4805], ["O", 0.9465, 0.524, 0.5794], ["O", 0.8899, 0.3786, 0.8477], ["O", 0.6342, 0.4433, 0.0778], ["Hf", 0.6743, 0.0692, 0.132], ["In", 0.8324, 0.2336, 0.7253], ["O", 0.996, 0.0688, 0.0339], ["In", 0.6506, 0.8239, 0.8944], ["O", 0.1756, 0.513, 0.6397], ["O", 0.268, 0.4229, 0.1573], ["O", 0.1147, 0.0021, 0.2462], ["O", 0.1206, 0.4003, 0.4067], ["O", 0.7772, 0.6125, 0.7756], ["O", 0.2464, 0.929, 0.0019], ["O", 0.8966, 0.4508, 0.3222], ["In", 0.7615, 0.3969, 0.2026], ["O", 0.7874, 0.7588, 0.5597], ["O", 0.382, 0.8463, 0.2435], ["O", 0.8186, 0.0658, 0.2401], ["In", 0.1456, 0.1381, 0.7613], ["In", 0.3834, 0.0667, 0.9866], ["Hf", 0.0423, 0.4215, 0.7184], ["O", 0.2309, 0.1743, 0.3592], ["O", 0.4898, 0.9031, 0.9591], ["O", 0.5848, 0.1139, 0.2798], ["In", 0.8477, 0.5524, 0.9332], ["O", 0.9588, 0.1337, 0.8125], ["O", 0.0684, 0.2865, 0.1553], ["In", 0.588, 0.2348, 0.6637]]}, "structure_after_r2scan": {"lattice_angstrom": [[10.942, 0.307, 0.355], [0.307, 11.378, -0.132], [0.355, -0.132, 11.393]], "sites_fractional": [["In", 0.9323, 0.9686, 0.8874], ["O", 0.7169, 0.3549, 0.622], ["O", 0.1678, 0.3058, 0.6457], ["In", 0.8924, 0.8089, 0.4216], ["Hf", 0.6059, 0.3032, 0.956], ["In", 0.4659, 0.7698, 0.6278], ["O", 0.2699, 0.219, 0.0168], ["In", 0.6562, 0.5321, 0.6731], ["Hf", 0.5026, 0.558, 0.4319], ["O", 0.2912, 0.6148, 0.461], ["Hf", 0.8334, 0.4077, 0.4774], ["O", 0.4407, 0.3087, 0.2348], ["O", 0.9061, 0.4348, 0.0778], ["Hf", 0.2823, 0.9928, 0.3171], ["Hf", 0.3911, 0.0537, 0.6083], ["Hf", 0.282, 0.2428, 0.1986], ["In", 0.5565, 0.8927, 0.3506], ["O", 0.9912, 0.5881, 0.8217], ["In", 0.7282, 0.9312, 0.616], ["O", 0.215, 0.7267, 0.1379], ["O", 0.7444, 0.1142, 0.5994], ["O", 0.9705, 0.1919, 0.3923], ["O", 0.3503, 0.0734, 0.1729], ["In", 0.811, 0.0938, 0.4175], ["O", 0.4249, 0.6045, 0.2724], ["O", 0.1102, 0.6058, 0.3113], ["Hf", 0.4421, 0.5793, 0.8604], ["O", 0.3098, 0.0524, 0.8037], ["O", 0.9396, 0.9613, 0.5118], ["O", 0.3093, 0.4672, 0.8278], ["O", 0.7405, 0.6958, 0.0125], ["O", 0.3027, 0.8729, 0.6414], ["O", 0.6867, 0.5267, 0.4853], ["O", 0.7706, 0.9568, 0.9993], ["In", 0.1135, 0.9035, 0.5728], ["O", 0.9372, 0.7972, 0.2434], ["O", 0.4436, 0.3946, 0.4839], ["O", 0.5115, 0.1607, 0.5102], ["O", 0.3947, 0.2342, 0.7019], ["Hf", 0.4674, 0.4739, 0.1539], ["O", 0.7527, 0.2391, 0.0665], ["O", 0.732, 0.2816, 0.3815], ["O", 0.1914, 0.0834, 0.5841], ["In", 0.9013, 0.7048, 0.692], ["In", 0.2441, 0.8795, 0.8223], ["O", 0.2807, 0.7049, 0.8712], ["O", 0.5784, 0.4512, 0.8275], ["In", 0.8104, 0.8176, 0.1207], ["O", 0.4356, 0.3815, 0.9976], ["Hf", 0.0617, 0.4691, 0.2048], ["O", 0.1142, 0.5183, 0.0354], ["O", 0.952, 0.3037, 0.595], ["Hf", 0.2675, 0.708, 0.309], ["O", 0.8042, 0.8725, 0.776], ["O", 0.1955, 0.8528, 0.3985], ["In", 0.0934, 0.873, 0.1304], ["O", 0.6435, 0.8978, 0.186], ["O", 0.1078, 0.3268, 0.8706], ["O", 0.6682, 0.2075, 0.8146], ["O", 0.5914, 0.4484, 0.2927], ["O", 0.5289, 0.7208, 0.7938], ["O", 0.7198, 0.9325, 0.4255], ["Hf", 0.546, 0.2651, 0.3714], ["O", 0.0673, 0.8853, 0.7625], ["O", 0.9921, 0.8125, 0.9959], ["O", 0.4484, 0.616, 0.0308], ["O", 0.035, 0.7307, 0.5457], ["O", 0.5343, 0.9467, 0.6549], ["In", 0.9438, 0.2669, 0.971], ["In", 0.1078, 0.6642, 0.9346], ["In", 0.993, 0.1398, 0.207], ["In", 0.3336, 0.41, 0.6449], ["O", 0.4654, 0.5726, 0.6335], ["O", 0.5224, 0.7375, 0.4516], ["Hf", 0.2469, 0.3883, 0.9741], ["In", 0.3831, 0.7937, 0.0623], ["O", 0.5454, 0.1505, 0.0205], ["Hf", 0.118, 0.5679, 0.4907], ["O", 0.4031, 0.9819, 0.4436], ["Hf", 0.1105, 0.2374, 0.485], ["O", 0.9372, 0.5214, 0.5834], ["O", 0.8692, 0.3753, 0.8356], ["O", 0.646, 0.4498, 0.0627], ["Hf", 0.6747, 0.0716, 0.1283], ["In", 0.8346, 0.2216, 0.7154], ["O", 0.998, 0.0987, 0.0243], ["In", 0.6598, 0.8134, 0.8909], ["O", 0.1689, 0.5218, 0.6499], ["O", 0.2649, 0.4278, 0.1603], ["O", 0.114, 0.0055, 0.2459], ["O", 0.1175, 0.3986, 0.4208], ["O", 0.7583, 0.6214, 0.784], ["O", 0.2445, 0.924, 0.0037], ["O", 0.8956, 0.4551, 0.3112], ["In", 0.761, 0.3891, 0.1998], ["O", 0.7793, 0.753, 0.5639], ["O", 0.3857, 0.8443, 0.2454], ["O", 0.8254, 0.0701, 0.2307], ["In", 0.1637, 0.1674, 0.7687], ["In", 0.3839, 0.0605, 0.9837], ["Hf", 0.0273, 0.4284, 0.7178], ["O", 0.2425, 0.1744, 0.3609], ["O", 0.4987, 0.9003, 0.9672], ["O", 0.5818, 0.1159, 0.2797], ["In", 0.8078, 0.5344, 0.939], ["O", 0.9723, 0.1323, 0.8005], ["O", 0.09, 0.292, 0.183], ["In", 0.5817, 0.2361, 0.658]]}, "run_times": ["r²SCAN and HSE06 on the channel's crystal in our DFT code (4 atoms): 11 s on 16 vCPUs (Intel Xeon).", "melt, quench and vibrations of the glass with PET-MAD, 6 runs (108 atoms): 2,536 to 2,999 s each on 4 vCPUs (AMD EPYC).", "r²SCAN relaxation of the glass in our DFT code, 6 runs (108 atoms): 179 to 828 s each on 16 vCPUs (AMD EPYC, Intel Xeon).", "levels of the glass in our DFT code, once with HSE06 and twice with dielectric-dependent PBE0, 6 runs (108 atoms): 444 to 986 s each on 16 vCPUs (AMD EPYC, Intel Xeon).", "melt and quench of the insulator on the channel with PET-MAD, 10 runs (293 atoms): 1,024 to 2,036 s each on 16 vCPUs (AMD EPYC, Intel Xeon).", "r²SCAN relaxation of the stack in our DFT code, 10 runs (383 atoms): 410 to 1,141 s each on 16 vCPUs (AMD EPYC, Intel Xeon)."]}